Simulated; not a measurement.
{"title": "Selective deposition: binding and first reactions of EtOH [ethanol] on amorphous Al₂O₃ with 7.2 OH per nm²", "notation": "A star marks what is bound to the surface.", "series": [{"series": "Selective deposition: EtOH [ethanol] on each surface", "what_changes": "the surface"}, {"series": "Selective deposition: each inhibitor on amorphous Al₂O₃ with 7.2 OH per nm²", "what_changes": "the inhibitor"}], "method": {"slab": "The slab was cut from a glass that the learned potential PET-MAD-S 1.6 quenched from the melt, and that r²SCAN+rVV10 relaxed to zero stress. Its lower part is held, and carries three split water molecules. That potential placed the water, and annealed the slab, and r²SCAN+rVV10 then chose among several forms. For this record DFT relaxed all but the 52 held atoms of the slab's 111 (Al₃₆H₁₄O₆₁), in a periodic cell of 10.36 by 10.70 Å at 90° (1.11 nm²) that is 30 Å high.", "dft": "Plane-wave PAW DFT, with a cutoff of 540 eV (around which the plane waves fade out), the Γ point alone, Gaussian smearing of 0.01 eV and a dipole correction. Each gas is one molecule in a box, at the same cutoff. Structures were converged on r²SCAN+rVV10's own forces, to 0.03 eV/Å unless a doubt says otherwise, by our optimiser, in which a learned potential only chooses the next point. Each energy is then a single point with a search for lower electronic states, magnetic ones included. The values in HSE06-D3(BJ), optB88-vdW, rev-vdW-DF2 and ωB97M-V are such single points on r²SCAN+rVV10's structures, and not those methods' own minima or saddles.", "search_for_poses": "Poses of the whole molecule were proposed by the learned potential PET-MAD-S 1.6.0 and another learned potential, from 240 starts and by brief heating. DFT relaxed 6 of the lowest. The bound state is the lowest that stayed whole, of those and of the reactions' own starts, and a lower one may exist.", "search_for_reactions": "The sorts of reaction were chosen by rule, from the molecule's groups and the face's sites. Each was searched with the potential PET-MAD (PET-MAD-S 1.6, learned from r²SCAN without spin), with D3(BJ) added, from many docked starts at a few sites of each kind and from the lowest poses, by climbing from half-made bonds and by driving them. A second search with a learned potential proposed further paths. DFT followed the likeliest paths of the likeliest sorts, going by their tops and by how firmly their products are held. A product is its own path's, and a lower one may lie at another site. A saddle has a negative curvature in DFT, and was followed down on both sides. No barrier was searched for between the gas, the bound state and a path's own start. A lower path, or another reaction altogether, may exist.", "warnings": "The optimiser's points go through the program's interface for dynamics, which can warn of a trajectory's energy whenever the search jumps to an unrelated structure. A real change of electronic state at a given structure shows against its single point, and is then listed as a doubt.", "states": "All of these are r²SCAN+rVV10's, unless a key names another method. An atom's number is its place in the cell, and a bonded neighbour is any atom within about 1.3 times the sum of the covalent radii, which at a saddle can be a mere contact. Energies count from the surface before the step, with any arriving gas far away. An imaginary wavenumber is from DFT's curvature along a direction that the optimiser's model gave, so its size is a lower limit. A slab's gap and edges are those of the whole thin slab at its k-points, surface states and underside included, so they aren't the material's own. Where a molecule has no bound empty level, its LUMO is a state of its box. The dipole is the whole cell's, and is positive where its positive end is on top. Lists of vibrations hold the other atoms still, and so can give a smaller imaginary one. Positions are those of the molecule and the atoms that hold it, with the vacuum along +z."}, "known_errors": ["This method's transition states missed our check against measurements: r²SCAN+rVV10 put 18 of 19, mostly of small molecules on silicon and metals, lower against the gas than experiments do, and was off by 0.38 eV on average (76% of their mean size, or 3.7 decades in a rate at 250 °C), and rev-vdW-DF2 by 0.30 eV (59%). A second check judged r²SCAN+rVV10's mean errors by pass marks that we fixed beforehand. Its measurements are mostly of small molecules, and its desorptions mostly of weakly bound ones, near 200 K. The 55 free-energy barriers to desorption from metals were 22% off, mostly too high, which passes, but is no better than guessing one value for all (rev-vdW-DF2 was 30% off, mostly too low, and misses). Without Au and Ag r²SCAN+rVV10's error is 32%, which would miss. The 31 on bare oxides and graphite were 18% off, which passes (rev-vdW-DF2 was 29% off, and misses). The 20 prefactors of desorption were 1.5 decades off, mostly too high, which only just passes, but is no better than guessing one value for all. The 16 free-energy barriers to a first reaction on metals were 26% off, mostly too low, which misses (rev-vdW-DF2 was 26% off, mostly too low, and misses). The 14 free-energy barriers to a layer's decomposition on metals were 51% off, mostly too high, which misses, and is no better than guessing one value for all (rev-vdW-DF2 was 50% off, and misses). The worst was four times too high, in a perfect layer that left its fragments no free site, and 3 more layers gave no value. The 10 chances that a precursor reacts at a collision were 4.2 decades off, too high in 8, which misses, and is no better than guessing one value for all (rev-vdW-DF2 was 4.0 decades off, too high in 8, and misses). About half of those references are our estimates from the dose that saturates a face, whereas the calculation is for its best site. The 12 chances that H₂ or CH₄ reacts at a collision with a metal were 1.6 decades off, too high in 12, which passes (rev-vdW-DF2 was 1.0 decades off, too high in 10, and passes). The 43 full layers' densities were 27% off, which misses. On metals the outcome was right for 42 of 43 molecules that react on heating, and 18 of 27 that leave whole, which misses. Another 5 of its slowest cases hadn't ended. No rate was checked for a precursor of Mo, Ru or Hf, on a native oxide, or for any precursor on a layer.", "In r²SCAN+rVV10, 39 bound states moved by 0.02 eV on average (1% of the binding), and by 0.2 eV at most. The tops of 34 fastest reactions moved by 0.11 eV (11% of the barrier): four were lower by 0.1 to 0.5 eV, and three were higher, the worst by 0.8 and 1.2 eV. Once a slower reaction's top fell by 0.5 eV, which made it the fastest. Both searches share their potentials and their rules for sites, so they can miss the same path.", "Outside the rates, energies are electronic ones, extrapolated to no smearing, with no zero-point, thermal or entropy terms and no spin–orbit coupling. They hold for this slab and coverage, and the slab's size wasn't varied for this case.", "The face is one ideal slab, without steps, defects or impurities other than any that its description names, and it carries one such molecule in each cell.", "These are calculated steps on ideal slabs, and no forecast of whether or where a film grows, even where the methods agree. A rule that we built on such steps called 22 of 50 published cases of selective deposition rightly (44%), where always saying “no selectivity” gets 25.", "The Al₂O₃ slab isn't in its lowest form. The values here count from the slab as it was prepared, unless they say otherwise."], "doubts": ["This is one patch of 1.1 nm² of one glass, whose sites differ from each other and from other patches'."], "binding": {"value": {"quantity": "adsorption energy, which is negative where it binds. With its sign turned it's the barrier to desorption, if none lies in the way of adsorption", "eV": {"r²SCAN+rVV10": -1.18, "HSE06-D3(BJ)": -1.09, "optB88-vdW": -1.17, "rev-vdW-DF2": -1.04, "ωB97M-V": -1.19}, "agreement": "The slab's 5 methods with dispersion agree on the sign, and span 0.15 eV, or 13% of r²SCAN+rVV10's value."}, "relaxed_poses_above_the_lowest_in_r²SCAN+rVV10_eV": "0.00, 0.01, 0.05, 0.23, 0.24, 0.33. These are the relaxations' own energies, before any search for a lower magnetic state.", "held_by": "1 bond between its O and the face's Al", "shortest_distances_Å": {"its O to the face's Al": 1.98}, "states": {"the surface alone": {"bonded_neighbours_Å": {"Al89": "O90 1.82, O81 1.85, O71 1.85, O56 1.88, O78 1.93"}, "bader_charges_e": {"Al89": 2.59}, "gap_eV": {"r²SCAN+rVV10": 4.59, "HSE06-D3(BJ)": 5.68}, "band_edges_from_the_vacuum_eV": {"r²SCAN+rVV10": {"highest_filled": -6.72, "lowest_empty": -2.14}, "HSE06-D3(BJ)": {"highest_filled": -7.6, "lowest_empty": -1.92}}, "dipole_e_Å": -0.24}, "the free molecule": {"bonded_neighbours_Å": {"O114": "H120 0.96, C113 1.43", "H120": "O114 0.96"}, "bader_charges_e": {"O114": -1.11, "H120": 0.56}, "homo_lumo_gap_eV": {"r²SCAN+rVV10": 6.35, "HSE06-D3(BJ)": 6.97}}, "the bound molecule": {"bonded_neighbours_Å": {"Al89": "O90 1.82, O81 1.87, O71 1.89, O78 1.96, O114 1.98, O56 2.08", "O114": "H120 0.97, C113 1.46, Al89 1.98", "H120": "O114 0.97"}, "bader_charges_e": {"Al89": 2.61, "O114": -1.22, "H120": 0.6, "sum over the atoms from the gas": 0.0}, "gap_eV": {"r²SCAN+rVV10": 4.63, "HSE06-D3(BJ)": 5.68}, "dipole_e_Å": 0.19}}, "vibrations": {"method": "r²SCAN+rVV10, harmonic, with imaginary wavenumbers written as negative", "moving_atoms": "C2H6O", "zero_point_energy_less_the_reactants_eV": 0.07, "wavenumbers_per_cm": [3750, 3133, 3110, 3092, 3038, 3020, 1516, 1478, 1474, 1412, 1393, 1364, 1266, 1142, 1084, 1031, 876, 803, 544, 400, 350, 245, 210, 132, 100, 76, 62]}, "positions_Å": "O56 8.60 5.94 13.54; O71 8.94 6.80 15.95; O78 6.48 7.15 14.86; O81 6.02 4.70 14.90; Al89 7.60 5.62 15.33; O90 8.66 4.14 15.38; C112 5.98 7.46 18.19; C113 5.86 6.00 17.86; O114 7.07 5.48 17.24; H115 6.15 8.05 17.29; H116 6.79 7.64 18.90; H117 5.05 7.81 18.65; H118 5.67 5.39 18.74; H119 5.07 5.80 17.13; H120 7.84 5.75 17.76"}, "reactions": [{"sort": "condensation of its O–H with the face's O–H group", "equation": "OH* + EtOH → OEt* + H₂O", "reacting_bonds": {"where_the_path's_search_began": "in place of an OH bonded to one Al, with the molecule's hydrogen going straight to the OH", "bonds_to_form": ["H120–O106", "Al75–O114"], "bonds_to_break": ["O114–H120"], "bonds_free_to_break_or_stay": ["Al75–O106"]}, "outcome": "Two saddles were found on the path.", "values": [{"quantity": "barrier, from the bound molecule to the highest saddle", "eV": {"r²SCAN+rVV10": 0.96, "HSE06-D3(BJ)": 0.95, "optB88-vdW": 0.92, "rev-vdW-DF2": 0.92, "ωB97M-V": 1.06}, "agreement": "The slab's 5 methods with dispersion span 0.14 eV, or 15% of r²SCAN+rVV10's value."}, {"quantity": "energy of the highest saddle, from the reactants apart", "eV": {"r²SCAN+rVV10": -0.21, "HSE06-D3(BJ)": -0.14, "optB88-vdW": -0.25, "rev-vdW-DF2": -0.12, "ωB97M-V": -0.13}, "agreement": "The slab's 5 methods with dispersion agree on the sign, and span 0.13 eV, or 62% of r²SCAN+rVV10's value."}, {"quantity": "reaction energy with all the products on the surface, from the reactants apart", "eV": {"r²SCAN+rVV10": -0.56, "HSE06-D3(BJ)": -0.51, "optB88-vdW": -0.59, "rev-vdW-DF2": -0.46, "ωB97M-V": -0.58}, "agreement": "The slab's 5 methods with dispersion agree on the sign, and span 0.13 eV, or 23% of r²SCAN+rVV10's value."}, {"quantity": "reaction energy with the by-product in the gas, from the reactants apart", "eV": {"r²SCAN+rVV10": -0.05, "HSE06-D3(BJ)": -0.09, "optB88-vdW": -0.12, "rev-vdW-DF2": -0.05, "ωB97M-V": -0.08}, "agreement": "The slab's 5 methods with dispersion agree on the sign, and span 0.07 eV, about a value near zero."}, {"quantity": "desorption energy of the by-product, which includes the surface's relaxation afterwards, with no barrier searched for", "eV": {"r²SCAN+rVV10": 0.51, "HSE06-D3(BJ)": 0.42, "optB88-vdW": 0.46, "rev-vdW-DF2": 0.41, "ωB97M-V": 0.49}, "agreement": "The slab's 5 methods with dispersion agree on the sign, and span 0.10 eV, or 20% of r²SCAN+rVV10's value."}], "states": [{"state": "the path's start", "is": "a minimum", "energy_eV": -0.8, "lengths_Å": {"H120–O106": 1.75, "Al75–O114": 3.12, "O114–H120": 0.99, "Al75–O106": 1.75}, "bonded_neighbours_Å": {"Al75": "O106 1.75, O90 1.76, O77 1.84, O100 1.88, O79 2.20", "O106": "H107 0.96, Al75 1.75", "O114": "H120 0.99, C113 1.43, Al63 2.25", "H120": "O114 0.99"}, "bader_charges_e": {"Al75": 2.59, "O106": -1.41, "O114": -1.23, "H120": 0.62, "sum over the atoms from the gas": -0.04}, "gap_eV": {"r²SCAN+rVV10": 4.67, "HSE06-D3(BJ)": 5.71}, "dipole_e_Å": 0.01, "other_bonds_since_the_reactants": "Al63–O114 formed"}, {"state": "saddle 1", "is": "a saddle", "energy_eV": -0.21, "lengths_Å": {"H120–O106": 1.81, "Al75–O114": 2.42, "O114–H120": 0.98, "Al75–O106": 1.77}, "angles_deg": {"O114–H120–O106": 123, "Al75–O106–H120": 86, "H120–O114–Al75": 80, "O106–Al75–O114": 70}, "imaginary_wavenumber_per_cm": 96, "bonded_neighbours_Å": {"Al75": "O106 1.77, O90 1.79, O77 1.88, O100 1.89", "O106": "H107 0.96, Al75 1.77", "O114": "H120 0.98, C113 1.43", "H120": "O114 0.98"}, "bader_charges_e": {"Al75": 2.59, "O106": -1.41, "O114": -1.22, "H120": 0.62}, "gap_eV": {"r²SCAN+rVV10": 4.66, "HSE06-D3(BJ)": 5.7}, "dipole_e_Å": 0.01}, {"state": "intermediate 1", "is": "a minimum", "energy_eV": -0.35, "lengths_Å": {"H120–O106": 1.89, "Al75–O114": 1.98, "O114–H120": 0.98, "Al75–O106": 1.81}, "other_bonds_since_the_reactants": "Al75–O79 parted"}, {"state": "saddle 2", "is": "a saddle", "energy_eV": -0.21, "lengths_Å": {"H120–O106": 1.29, "Al75–O114": 1.87, "O114–H120": 1.15, "Al75–O106": 1.94}, "angles_deg": {"O114–H120–O106": 135, "Al75–O106–H120": 73, "H120–O114–Al75": 79, "O106–Al75–O114": 73}, "imaginary_wavenumber_per_cm": 760, "bonded_neighbours_Å": {"Al75": "O90 1.78, O100 1.86, O114 1.87, O77 1.93, O106 1.94, H120 2.00", "O106": "H107 0.96, Al75 1.94", "O114": "H120 1.15, C113 1.43, Al75 1.87", "H120": "O114 1.15, Al75 2.00"}, "bader_charges_e": {"Al75": 2.59, "O106": -1.33, "O114": -1.33, "H120": 0.62}, "gap_eV": {"r²SCAN+rVV10": 4.65, "HSE06-D3(BJ)": 5.7}, "dipole_e_Å": 0.07, "other_bonds_since_the_reactants": "Al75–O79 parted"}, {"state": "the path's end", "is": "a minimum", "energy_eV": -0.56, "lengths_Å": {"H120–O106": 0.98, "Al75–O114": 1.76, "O114–H120": 1.83, "Al75–O106": 2.27}, "bonded_neighbours_Å": {"Al75": "O114 1.76, O90 1.78, O100 1.86, O77 1.90, O106 2.27", "O106": "H107 0.97, H120 0.98, Al75 2.27", "O114": "C113 1.40, Al75 1.76", "H120": "O106 0.98"}, "bader_charges_e": {"Al75": 2.59, "O106": -1.24, "O114": -1.41, "H120": 0.63}, "gap_eV": {"r²SCAN+rVV10": 4.36, "HSE06-D3(BJ)": 5.38}, "dipole_e_Å": 0.02}, {"state": "the surface after the step", "is": "a minimum", "lengths_Å": {"Al75–O114": 1.72}, "bonded_neighbours_Å": {"Al75": "O114 1.72, O90 1.78, O77 1.86, O100 1.90, O79 2.15", "O114": "C113 1.40, Al75 1.72"}, "bader_charges_e": {"Al75": 2.59, "O114": -1.41}, "gap_eV": {"r²SCAN+rVV10": 3.81, "HSE06-D3(BJ)": 4.84}, "band_edges_from_the_vacuum_eV": {"r²SCAN+rVV10": {"highest_filled": -5.95, "lowest_empty": -2.14}, "HSE06-D3(BJ)": {"highest_filled": -6.77, "lowest_empty": -1.93}}, "dipole_e_Å": -0.25}, {"state": "the leaving gas", "is": "a molecule of H₂O", "lengths_Å": {"H120–O106": 0.96}, "bonded_neighbours_Å": {"O106": "H107 0.96, H120 0.96", "H120": "O106 0.96"}, "bader_charges_e": {"O106": -1.13, "H120": 0.57}, "homo_lumo_gap_eV": {"r²SCAN+rVV10": 7.22, "HSE06-D3(BJ)": 7.97}}], "vibrations_at_its_top": {"method": "r²SCAN+rVV10, harmonic, with imaginary wavenumbers written as negative", "moving_atoms": "C2H7AlO2", "zero_point_energy_less_the_reactants_eV": -0.04, "wavenumbers_per_cm": [3839, 3109, 3093, 3020, 3016, 2985, 1927, 1505, 1483, 1479, 1405, 1383, 1373, 1305, 1165, 1120, 1091, 940, 802, 725, 638, 581, 563, 544, 497, 418, 284, 265, 218, 174, 139, 129, 71, 58, 38, -755]}, "positions_Å": {"saddle 2": "Al75 9.03 2.55 16.12; O77 9.39 1.05 14.96; O90 8.70 4.10 15.31; O100 7.62 1.39 16.51; O106 8.85 3.25 17.92; H107 8.86 4.21 17.96; C112 12.91 1.79 17.76; C113 11.63 1.30 17.11; O114 10.70 2.37 16.97; H115 12.70 2.18 18.76; H116 13.36 2.58 17.16; H117 13.61 0.96 17.85; H118 11.85 0.91 16.11; H119 11.18 0.48 17.68; H120 10.06 2.82 17.82", "the surface after the step": "Al75 9.20 2.51 15.85; O77 9.40 0.91 14.91; O79 10.66 2.91 14.33; O90 8.66 4.13 15.35; O100 7.64 1.57 16.37; C112 12.51 2.38 18.06; C113 11.38 1.66 17.34; O114 10.27 2.49 17.19; H115 12.17 2.73 19.03; H116 12.83 3.24 17.47; H117 13.36 1.71 18.20; H118 11.76 1.29 16.37; H119 11.11 0.75 17.91"}}, {"sort": "scission of its O–H bond", "equation": "EtOH → OEt* + H*, by O–H scission", "reacting_bonds": {"where_the_path's_search_began": "with the molecule's H brought to an O atom bonded to three Al, and its O to an Al atom bonded to five O, across the bond between those", "bonds_to_form": ["H120–O81", "O114–Al89"], "bonds_to_break": ["O114–H120"], "bonds_free_to_break_or_stay": ["O81–Al89"]}, "outcome": "One saddle was found on the path.", "doubts": ["Some of these results are doubtful; see the notes after them."], "values": [{"quantity": "barrier, from the bound molecule to the highest saddle", "eV": {"r²SCAN+rVV10": 0.57, "HSE06-D3(BJ)": 0.54, "optB88-vdW": 0.55, "rev-vdW-DF2": 0.52, "ωB97M-V": 0.68}, "agreement": "The slab's 5 methods with dispersion span 0.16 eV, or 28% of r²SCAN+rVV10's value."}, {"quantity": "energy of the highest saddle, from the reactants apart", "eV": {"r²SCAN+rVV10": -0.61, "HSE06-D3(BJ)": -0.55, "optB88-vdW": -0.62, "rev-vdW-DF2": -0.51, "ωB97M-V": -0.52}, "agreement": "The slab's 5 methods with dispersion agree on the sign, and span 0.11 eV, or 18% of r²SCAN+rVV10's value."}, {"quantity": "reaction energy with all the products on the surface, from the reactants apart", "eV": {"r²SCAN+rVV10": -0.61, "HSE06-D3(BJ)": -0.56, "optB88-vdW": -0.63, "rev-vdW-DF2": -0.52, "ωB97M-V": -0.56}, "agreement": "The slab's 5 methods with dispersion agree on the sign, and span 0.11 eV, or 18% of r²SCAN+rVV10's value."}], "states": [{"state": "the saddle", "is": "a saddle", "energy_eV": -0.61, "lengths_Å": {"H120–O81": 1.09, "O114–Al89": 1.81, "O114–H120": 1.37, "O81–Al89": 2.42}, "angles_deg": {"O114–H120–O81": 149, "Al89–O81–H120": 61, "H120–O114–Al89": 82, "O81–Al89–O114": 66}, "imaginary_wavenumber_per_cm": 163, "bonded_neighbours_Å": {"O81": "H120 1.09, Al62 1.79, Al65 1.80", "Al89": "O71 1.80, O90 1.81, O114 1.81, O78 1.92, O56 2.15", "O114": "C113 1.43, Al89 1.81", "H120": "O81 1.09"}, "bader_charges_e": {"O114": -1.34, "H120": 0.64, "sum over the atoms from the gas": -0.14}, "gap_eV": {"r²SCAN+rVV10": 4.64, "HSE06-D3(BJ)": 5.73}, "dipole_e_Å": -0.16}, {"state": "the path's end", "is": "a minimum", "energy_eV": -0.61, "lengths_Å": {"H120–O81": 1.03, "O114–Al89": 1.79, "O114–H120": 1.51, "O81–Al89": 2.49}, "bonded_neighbours_Å": {"O81": "H120 1.03, Al65 1.80, Al62 1.80", "Al89": "O114 1.79, O71 1.79, O90 1.80, O78 1.92, O56 2.21", "O114": "C113 1.42, Al89 1.79", "H120": "O81 1.03"}, "bader_charges_e": {"O81": -1.59, "Al89": 2.59, "O114": -1.37, "H120": 0.65, "sum over the atoms from the gas": -0.15}, "gap_eV": {"r²SCAN+rVV10": 4.57, "HSE06-D3(BJ)": 5.63}, "dipole_e_Å": -0.18}], "notes_on_the_results": {"doubts": ["Its product is only a shoulder just past the saddle, and no settled form of it was found."]}}], "rates": {"about": "Rates are by transition-state theory, from each named method's energies on r²SCAN+rVV10's structures, with a value for each temperature. The spread is the range of the methods' logarithms. rev-vdW-DF2 and optB88-vdW are close kin, so their agreement shows little. Gases are ideal, with their translation, rigid rotation, symmetry number and spin. Calculated vibrations are r²SCAN+rVV10's harmonic ones, of the whole molecule and of the surface's light atoms that it engages. A small imaginary one counts as real, and any under 50 cm⁻¹ is raised to that. Estimated vibrations come from a rule of ours, which turns a gas's rigid motions into soft vibrations and is fitted to calculated ones, so their prefactors are only typical ones. On 919 calculated states, most of them outside that fit, it misses the free energy's thermal part by 12% on average (about 13-fold in a rate at 280 °C), and by far more with bulky ligands, so it's shifted to match a like calculated state where there is one. Every site is taken to cover 0.2 nm², to match the calculated one, to ignore its neighbours and to trap each molecule that strikes it while it's empty. Desorption follows from that by detailed balance. “At once” marks a constant over kT/h, about 10¹³ s⁻¹, where this theory fails and no spread is given. A reaction's rate is how fast an unreacted site is converted for good, if that were its only reaction. A product can fall back until its by-product leaves, or until a further step uses it up, which is assumed to take a second. Only the time that a site spends unreacted is counted, so a rate can exceed that step's. The rate includes the wait for a molecule, so it can't exceed the collisions, and methods that all reach that limit may still differ on the barrier. Tunnelling, other conformers and a weakly bound molecule's free gliding are left out, so the spread isn't the whole error. These are single steps on an ideal face, and not rates of growth.", "celsius": [150, 250, 350, 450], "gas_pressure_Pa": 10, "log10_collisions_with_a_site_per_second": [4.6, 4.5, 4.5, 4.5], "the_whole_molecule": {"vibrations": "calculated", "entropy_of_adsorption_J_per_mol_K_at_250_C_and_1_bar": -171, "desorption": {"log10_prefactor_per_second_at_250_C": 17.2, "arrhenius_activation_energy_eV_at_250_C": {"r²SCAN+rVV10": 1.05, "rev-vdW-DF2": 0.91, "optB88-vdW": 1.05, "HSE06-D3(BJ)": 0.96, "ωB97M-V": 1.07}, "log10_rate_constant_per_second": {"r²SCAN+rVV10": [4.7, 7.1, 8.7, 9.9], "rev-vdW-DF2": [6.4, 8.5, 9.9, 10.8], "optB88-vdW": [4.7, 7.2, 8.8, 9.9], "HSE06-D3(BJ)": [5.7, 7.9, 9.4, 10.5], "ωB97M-V": [4.5, 6.9, 8.6, 9.7], "spread": [1.9, 1.6, 1.3, 1.1]}}, "log10_share_of_sites_taken_if_it_did_not_react": {"r²SCAN+rVV10": [-0.4, -2.6, -4.2, -5.4], "rev-vdW-DF2": [-1.8, -3.9, -5.4, -6.4], "optB88-vdW": [-0.4, -2.6, -4.3, -5.4], "HSE06-D3(BJ)": [-1.2, -3.4, -4.9, -6.0], "ωB97M-V": [-0.3, -2.4, -4.1, -5.3], "spread": [1.5, 1.5, 1.3, 1.1]}}, "reactions": [{"equation": "OH* + EtOH → OEt* + H₂O", "vibrations": "calculated", "over_its_transition_state_from_the_bound_molecule": {"log10_prefactor_per_second_at_250_C": 12.7, "arrhenius_activation_energy_eV_at_250_C": {"r²SCAN+rVV10": 0.85, "rev-vdW-DF2": 0.8, "optB88-vdW": 0.81, "HSE06-D3(BJ)": 0.83, "ωB97M-V": 0.95}, "log10_rate_constant_per_second": {"r²SCAN+rVV10": [4.5, 5.8, 6.8], "rev-vdW-DF2": [3.2, 5.0, 6.2, 7.1], "optB88-vdW": [4.9, 6.2, 7.1], "HSE06-D3(BJ)": [2.8, 4.7, 6.0, 6.9], "ωB97M-V": [3.6, 5.1, 6.1]}}, "log10_reverse_rate_constant_per_second": {"r²SCAN+rVV10": [9.6, 10.2, 10.6, 10.9], "rev-vdW-DF2": [9.7, 10.3, 10.7, 10.9], "optB88-vdW": [9.8, 10.3, 10.7, 11.0], "HSE06-D3(BJ)": [9.4, 10.0, 10.5, 10.8], "ωB97M-V": [8.5, 9.3, 9.8, 10.2], "spread": [1.3, 1.0, 0.9, 0.8]}, "desorption_of_its_by_product": {"log10_prefactor_per_second_at_250_C": 16.3, "arrhenius_activation_energy_eV_at_250_C": {"r²SCAN+rVV10": 0.39, "optB88-vdW": 0.34, "ωB97M-V": 0.37}, "log10_rate_constant_per_second": {"r²SCAN+rVV10": [11.7, 12.6, "at once", "at once"], "rev-vdW-DF2": [12.9, "at once", "at once", "at once"], "optB88-vdW": [12.2, 13.0, "at once", "at once"], "HSE06-D3(BJ)": [12.8, "at once", "at once", "at once"], "ωB97M-V": [11.9, 12.7, "at once", "at once"], "spread": [1.2, null, null, null]}}, "log10_chance_that_a_colliding_molecule_reacts_before_it_leaves": {"rev-vdW-DF2": [-3.2, -3.5, -3.6, -3.7], "optB88-vdW": [-1.7, -2.8], "HSE06-D3(BJ)": [-3.2, -3.4, -3.5], "ωB97M-V": [-3.3, -3.5, -3.6]}, "log10_rate_per_site_per_second_if_it_were_the_only_reaction": {"rev-vdW-DF2": [1.1, 0.9, 0.8], "optB88-vdW": [2.7, 2.3, 1.7], "HSE06-D3(BJ)": [1.3, 1.1, 0.9], "ωB97M-V": [1.2, 1.2, 1.0, 0.9]}}, {"equation": "EtOH → OEt* + H*, by O–H scission", "note": "By r²SCAN+rVV10 at 150 °C its product mostly falls back, so its rate rests on the assumed further step, and would be higher if that is quicker.", "vibrations": "calculated and estimated", "over_its_transition_state_from_the_bound_molecule": {"log10_prefactor_per_second_at_250_C": 12.7, "log10_rate_constant_per_second": {"r²SCAN+rVV10": [7.3, 8.3, 9.0, 9.6], "rev-vdW-DF2": [7.8, 8.8, 9.4, 9.9], "optB88-vdW": [7.5, 8.5, 9.2, 9.7], "HSE06-D3(BJ)": [7.7, 8.6, 9.3, 9.8], "ωB97M-V": [6.0, 7.3, 8.2, 8.8], "spread": [1.8, 1.5, 1.2, 1.1]}}, "log10_rate_per_site_per_second_if_it_were_the_only_reaction": {"r²SCAN+rVV10": [-6.5, -7.6, -8.6, -9.2], "rev-vdW-DF2": [-7.4, -8.5, -9.3, -9.9], "optB88-vdW": [-6.2, -7.4, -8.4, -9.1], "HSE06-D3(BJ)": [-6.8, -8.1, -9.0, -9.6], "ωB97M-V": [-7.2, -8.2, -9.0, -9.6], "spread": [1.2, 1.1, 0.9, 0.8]}}]}, "run_times": ["placing of the adsorbate's starts, by geometry alone: 2 s on 4 vCPUs (Intel Xeon).", "relaxations with a learned potential, and not DFT, 2 runs (120 atoms): 2 to 50 s each on one shared H100.", "anneals by molecular dynamics, and relaxations with a learned potential, and not DFT, 3 runs (117 to 120 atoms): 29 to 78 s each on one shared H100.", "search for poses with the learned potential PET-MAD-S 1.6.0 and D3 (120 atoms): 1,313 s on 16 vCPUs (AMD EPYC).", "r²SCAN+rVV10 relaxation, with the learned potential PET-MAD choosing the steps, 12 runs (111 to 120 atoms): 33 to 74 s each on 16 vCPUs (AMD EPYC).", "r²SCAN+rVV10 single point, with a search for lower electronic states, 15 runs (111 to 120 atoms): 33 to 58 s each on 16 vCPUs (AMD EPYC).", "r²SCAN+rVV10 relaxation of a molecule in the DFT code, with the learned potential PET-MAD choosing the steps, 2 runs (3 to 9 atoms): 14 to 25 s each on 8 vCPUs (AMD EPYC).", "r²SCAN+rVV10 single point of a molecule in the DFT code, with a search for lower electronic states, 2 runs (3 to 9 atoms): 13 to 20 s each on 8 vCPUs (AMD EPYC).", "search for the step's paths with the learned potential PET-MAD and D3(BJ), 2 runs (120 atoms): 4,397 to 4,510 s each on 16 vCPUs (AMD EPYC).", "first guesses at the step's saddles with the learned potential PET-MAD and D3(BJ), 2 runs (120 atoms): 315 to 532 s each on 16 vCPUs (AMD EPYC).", "searches for saddles and their ends with a learned potential, and not DFT, 6 runs (120 atoms): 28 to 286 s each on one shared H100.", "turning groups about their bonds, with no energies, 2 runs: 2 to 3 s each on 4 vCPUs (AMD EPYC, Intel Xeon).", "checks of the proposed structures with the learned potential PET-MAD and D3(BJ), 2 runs (120 atoms): 236 to 459 s each on 8 vCPUs (AMD EPYC).", "r²SCAN+rVV10 search for saddles and their ends in the DFT code, with the learned potential PET-MAD choosing the steps, 2 runs (120 atoms): 714 to 1,492 s each on 16 vCPUs (AMD EPYC).", "rev-vdW-DF2 single point of a molecule in the DFT code, with a search for lower electronic states, 2 runs (3 to 9 atoms): 15 to 39 s each on 8 vCPUs (AMD EPYC, Intel Xeon).", "optB88-vdW single point of a molecule in the DFT code, with a search for lower electronic states, 2 runs (3 to 9 atoms): 10 to 16 s each on 8 vCPUs (AMD EPYC).", "HSE06-D3(BJ) single point of a molecule in the DFT code, with a search for lower electronic states, 2 runs (3 to 9 atoms): 10 to 18 s each on 8 vCPUs (AMD EPYC).", "ωB97M-V single point of a molecule in the DFT code, with a search for lower electronic states, 2 runs (3 to 9 atoms): 54 to 97 s each on 8 vCPUs (AMD EPYC, Intel Xeon).", "rev-vdW-DF2 single point, with a search for lower electronic states, 2 runs (111 to 120 atoms): 30 to 42 s each on 16 vCPUs (AMD EPYC).", "optB88-vdW single point, with a search for lower electronic states, 2 runs (111 to 120 atoms): 31 to 39 s each on 16 vCPUs (AMD EPYC).", "HSE06-D3(BJ) single point, with a search for lower electronic states, 2 runs (111 to 120 atoms): 13 to 14 s each on one H200.", "ωB97M-V single point, with a search for lower electronic states, 2 runs (111 to 120 atoms): 23 s each on one H200.", "rev-vdW-DF2 single points on 3 structures in the DFT code, with a search for lower electronic states (120 atoms): 85 s on 16 vCPUs (AMD EPYC).", "optB88-vdW single points on 3 structures in the DFT code, with a search for lower electronic states (120 atoms): 86 s on 16 vCPUs (AMD EPYC).", "HSE06-D3(BJ) single points on 3 structures in the DFT code, with a search for lower electronic states (120 atoms): 36 s on one H200.", "ωB97M-V single points on 3 structures in the DFT code, with a search for lower electronic states (120 atoms): 93 s on one H200.", "rev-vdW-DF2 single points on 5 structures in the DFT code, with a search for lower electronic states (120 atoms): 159 s on 16 vCPUs (AMD EPYC).", "optB88-vdW single points on 5 structures in the DFT code, with a search for lower electronic states (120 atoms): 269 s on 16 vCPUs (AMD EPYC).", "HSE06-D3(BJ) single points on 5 structures in the DFT code, with a search for lower electronic states (120 atoms): 68 s on one H200.", "ωB97M-V single points on 5 structures in the DFT code, with a search for lower electronic states (120 atoms): 105 s on one H200.", "r²SCAN+rVV10 force constants by finite differences in the DFT code, 6 runs (111 to 120 atoms): 87 to 504 s each on 16 vCPUs (AMD EPYC).", "r²SCAN+rVV10 force constants by finite differences in the DFT code, 2 runs (3 to 9 atoms): 47 to 192 s each on 8 vCPUs (AMD EPYC)."]}